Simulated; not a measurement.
{"fragment": "Al(iPr-amd)(C2H5)", "formula": "AlC10H22N2", "abbreviations": {"iPr-amd": "N,N'-diisopropylacetamidinate, C8H17N2"}, "face": "NiAl(100)", "about": "Part of a network of reactions for the thermal atomic layer deposition of NiAl on itself. The slab was cut from the crystal at rev-vdW-DF2's lattice (a = 2.881 Å), and is 8.6 Å thick, with its lowest 57% of atoms held and Al outermost. In rev-vdW-DF2 its surface energy is 26% above that of the lowest face that was tried, (110), at chemical potentials midway between those of the film's equilibria with its two neighbouring solids. In rev-vdW-DF2's tests of this slab with Cl, CO and an adatom, a finer k-mesh than the energies' moved an energy of adsorption by up to 0.02 eV (1.4%), a wider cell (where the site was the same) by 0.007 eV (0.4%), and more held layers by 0.03 eV (1.9%), where the percentages are of those energies' mean size.", "method": "Plane-wave PAW DFT. rev-vdW-DF2 made the structures and vibrations, from starts that learned potentials proposed, and r²SCAN+rVV10, optB88-vdW and RPBE are single points on those structures. optB88-vdW is close kin to rev-vdW-DF2, so their agreement shows little, and RPBE has no dispersion, so it binds large fragments too weakly. A star marks what is adsorbed. Each fragment is alone in its cell on a clean face, where a film that grows is crowded and rough. Energies are electronic, with no zero-point energy unless they say so. The slab is Al72Ni54, with its lowest 72 atoms held, in a cell of 1.49 nm² by 27.5 Å, with a dipole correction. Its k-mesh is 2×2 shifted for structures and 3×3 shifted for energies, which are extrapolated from a Gaussian smearing of 0.2 eV. Each energy had a search for lower electronic states. rev-vdW-DF2's also tested for a magnet, and the other methods have spin only where it found one. Free molecules and solids were relaxed in rev-vdW-DF2 too, in cells and meshes of their own, and each method has one cutoff for them and the slab. Atoms count as bonded within 1.22 times the sum of their covalent radii plus 0.1 Å, and hollows of different stacking aren't told apart. Wavenumbers are with the slab held still, so by the reduced mass the stretch of a bond to one of its atoms is too low, by up to about half where that atom is much the lighter.", "search": "The learned potential PET-MAD relaxed 112 starts, which were made by docking it at random sites. It then tried 96 changes to the lowest. Another learned potential relaxed 144 more starts. DFT relaxed 4 of the proposed structures.", "known_errors": ["Against 9 binding energies of H, O and small molecules on Ru, Rh and Ir, derived from measurements, the mean absolute error was 0.33 eV (29% of the mean size) in rev-vdW-DF2, 0.49 (43%) in r²SCAN+rVV10, 0.33 (29%) in optB88-vdW and 0.29 (25%) in RPBE. In rev-vdW-DF2, all of them were too strong. RPBE's error is mostly that of NH₃ and two alkanes, which it binds too weakly or not at all. In rev-vdW-DF2, 7 differences between them of over 0.2 eV (0.61 on average) were 25% off, and 100% had the right sign. So rev-vdW-DF2 missed our pass mark (0.2 eV and 25%, with differences under 50% off and 85% right in sign). Trends between faces are barely tested. No measured case had a halogen, a precursor or a large ligand, or was on Mo or a compound.", "In all 26 whole reactions that were checked against tabulated enthalpies (of metal halides, carbonyls and RuO₄), all four methods put the way from the gaseous precursor to the film too far uphill, by a mean 1.6 to 1.9 eV a molecule (47% to 57% of the mean size). Their spread doesn't show this error, and how it's shared among the steps is unknown.", "A random 75 early fragments were searched again, about three times as hard and from another seed. In rev-vdW-DF2 that found a state over 0.1 eV lower (3% of a mean formation energy) in 6 of them, by at most 0.8 eV. The larger ones among them had had about 50 to 65 starts on PET-MAD, where later ones have 112."], "first_starts_that_became_something_else_on_PET-MAD": {"Al(iPr-amd)* + C2H5*": 5}, "formation_energy_eV": {"reaction": "Al(solid) + 10 CH4(g) + 2 NH3(g) → Al(iPr-amd)(C2H5)* + 12 H2(g)", "rev-vdW-DF2": 4.6, "r²SCAN+rVV10": 5.46, "optB88-vdW": 4.15, "RPBE": 8.83, "range": "4.68 eV, 81% of their mean size (1.31 eV without RPBE)", "signs": "agree"}, "in_rev-vdW-DF2": {"bonded": "Al to 3 Al; C to 1 Al; N to 1 Al (×2)", "bonds_to_the_slab_Å": {"Al1–Al(s)": [2.51, 3.14, 3.15], "C13–Al(s)": [2.07], "N14–Al(s)": [2.01], "N25–Al(s)": [2.01]}, "own_bonds_Å": {"Al1–C2": 2.0, "C2–C5": 1.54, "Al1–C13": 2.52, "C9–C13": 1.52, "Al1–N14": 1.99, "C13–N14": 1.57, "N14–C15": 1.51, "C15–C17": 1.53, "C15–C21": 1.53, "Al1–N25": 1.99, "C13–N25": 1.57, "N25–C26": 1.51, "C26–C28": 1.53, "C26–C32": 1.53}, "bader_charge_e": "not given, as its basins were doubtful", "work_function_eV": {"clean": 4.24, "with_it": 3.54}, "largest_move_of_a_slab_atom_Å": 0.19, "poses_and_their_eV_above_it_on_the_structures_mesh": [["Al to 3 Al; C to 1 Al; N to 1 Al (×2)", 0.0], ["Al to 3 Al; C to 1 Al; N to 1 Al (×2)", 0.03]], "structure_Å": "Al1 0.00 0.00 2.32; C2 0.83 -0.01 4.14; H3 0.31 -0.74 4.79; H4 0.67 0.96 4.63; C5 2.33 -0.32 4.11; H6 2.78 -0.34 5.12; H7 2.88 0.42 3.51; H8 2.54 -1.30 3.64; C9 -3.55 0.00 3.03; H10 -3.17 0.05 4.06; H11 -4.24 0.84 2.88; H12 -4.18 -0.90 2.95; C13 -2.49 0.00 1.94; N14 -1.53 -1.24 2.02; C15 -1.68 -2.20 3.17; H16 -1.79 -1.60 4.09; C17 -0.40 -3.03 3.31; H18 0.52 -2.43 3.33; H19 -0.43 -3.61 4.25; H20 -0.32 -3.76 2.48; C21 -2.85 -3.19 3.10; H22 -2.64 -3.98 2.36; H23 -3.81 -2.73 2.83; H24 -2.97 -3.69 4.07; N25 -1.53 1.24 2.02; C26 -1.64 2.20 3.18; H27 -1.69 1.59 4.10; C28 -0.38 3.07 3.25; H29 -0.40 3.83 2.45; H30 0.55 2.50 3.14; H31 -0.34 3.60 4.21; C32 -2.84 3.15 3.18; H33 -3.81 2.66 3.03; H34 -2.73 3.91 2.39; H35 -2.88 3.69 4.13; Al(s) -1.24 1.92 0.15; Al(s) 0.95 0.00 -0.01; Al(s) -1.24 -1.91 0.15; Al(s) -3.31 0.00 0.05"}, "run_times": ["a search for a fragment's poses with the learned potential PET-MAD (161 atoms): 1,395 s on 16 vCPUs (AMD EPYC).", "relaxations with a learned potential, and not DFT (161 atoms): 37 s on one shared H100.", "rev-vdW-DF2 relaxation of a slab, 5 runs (126 to 161 atoms): 69 to 491 s each on 16 vCPUs (AMD EPYC, Intel Xeon).", "rev-vdW-DF2 single point on a slab, with a search for lower electronic states, 3 runs (126 to 161 atoms): 41 to 1,423 s each on 16 vCPUs (AMD EPYC, Intel Xeon).", "r²SCAN+rVV10 single point on a slab, with a search for lower electronic states, 2 runs (126 to 161 atoms): 311 to 428 s each on 16 vCPUs (Intel Xeon).", "optB88-vdW single point on a slab, with a search for lower electronic states, 2 runs (126 to 161 atoms): 82 to 259 s each on 16 vCPUs (AMD EPYC, Intel Xeon).", "RPBE single point on a slab, with a search for lower electronic states, 2 runs (126 to 161 atoms): 92 to 196 s each on 16 vCPUs (AMD EPYC, Intel Xeon).", "rev-vdW-DF2 force constants of an adsorbate by finite differences in the DFT code, 6 runs (161 atoms): 1,270 to 1,482 s each on 16 vCPUs (AMD EPYC, Intel Xeon)."]}